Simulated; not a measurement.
{"formula": "Sr2AuGe", "space_group": "P4/mmm", "property": "electric field gradients and quadrupole couplings", "method": {"name": "r²SCAN", "program": "dft", "known_error": "In our tests on 74 crystals, 83 quadrupole couplings of various elements lay typically 10% from the measured ones, and within 25% four times in five, though small ones can be far off."}, "notes": ["Spin–orbit coupling is left out, which can move the gradients at and beside Au. In our tests it moved some heavy elements' by next to nothing, and Bi's in Bi₂Se₃ by over half."], "caution": "Some of these results are doubtful; see the notes after them.", "values": {"sites": null}, "structure": {"cell": {"a": 5.526, "c": 3.66}, "sites": [["Sr", "2e", 0, 0.5, 0.5], ["Au", "1a", 0, 0, 0], ["Ge", "1c", 0.5, 0.5, 0]], "relaxed_in": "r²SCAN", "starting_structure": "a calculated one from the Alexandria database"}, "ground_state": {"method": "r²SCAN", "program": "dft", "energy_above_hull_meV_per_atom": 106, "magnetic_order": "none"}, "notes_on_the_results": {"notes": ["The gradients are for atoms at rest. Vzz is the tensor's principal value of largest size, in 10²¹ V/m², and η its asymmetry. C_Q is the size of eQVzz/h, for ¹⁹⁷Au, which has spin 3/2 and Q = +547 mb (Stone, IAEA, INDC(NDS)-0833, 2021). None is given as a value, since a gradient at Au didn't settle.", "The gradient at Au didn't settle, since its Vzz of about +0.64 changes by 0.21 on a coarser mesh of k-points.", "Vzz at other sites: Sr −3.95, Ge +12.4.", "At another element's site that isn't called unsure, a coarser mesh of k-points may change the gradient by up to a quarter, or by 0.04 × 10²¹ V/m² where it is small."]}, "run_times": {"this_property": ["r²SCAN single point with electric field gradients (4 atoms, 9,000 k-points, 800 eV cutoff): 34 s on 16 vCPUs (Intel Xeon).", "r²SCAN single point with electric field gradients (4 atoms, 3,564 k-points, 800 eV cutoff): 1.7 min on 4 vCPUs (Intel Xeon).", "Together these used 16 vCPU-minutes."]}}